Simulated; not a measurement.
{"formula": "FeP2O7", "space_group": "P2_1", "property": "dielectric response", "method": {"name": "PBEsol+U (U = 3.5 eV on Fe) perturbation theory, at 0 K", "program": "dft", "known_error": "In our tests of PBEsol on magnetic insulators, nearly all with a U, the electronic permittivity was typically 17% above the measured one (17 crystals, whose mean errors ran from 5 to 40%), and the static one typically 15% off, mostly too high, and at worst by about 43% (19, many measured at room temperature)."}, "notes": ["The remaining notes are on the crystal's structure and ground state.", "In our tests on oxides, the gap in r²SCAN with a U missed measured ones by 0.5 eV on average, and was about as often too wide as too narrow.", "r²SCAN+U can choose the wrong magnetic order, or give one to a crystal that really has none."], "structure": {"cell": {"a": 4.979, "b": 8.231, "c": 6.852, "beta": 104.73}, "sites": [["Fe", "2a", 0.2161, 0, 0.2325], ["P", "2a", 0.2598, 0.7398, 0.6143], ["P", "2a", 0.3719, 0.3139, -0.0002], ["O", "2a", 0.0234, 0.6719, 0.6931], ["O", "2a", 0.1321, 0.4335, 0.966], ["O", "2a", 0.1464, 0.8441, 0.4321], ["O", "2a", 0.2809, 0.14, 0.0094], ["O", "2a", 0.4346, 0.8601, 0.7828], ["O", "2a", 0.4506, 0.6033, 0.583], ["O", "2a", 0.464, 0.8362, 0.1566]], "relaxed_in": "r²SCAN+U (U = 2.5 eV on Fe)", "starting_structure": "a calculated one from the Alexandria database"}, "values": {"static_permittivity": null, "electronic_permittivity": null, "ionic_permittivity": null, "refractive_index": null, "principal_refractive_indices": null, "birefringence": null, "reflectance_below_the_gap": null, "electronic_polarisability_Å3_per_formula_unit": null, "static_permittivity_tensor": null, "electronic_permittivity_tensor": null, "born_charges_e": null, "infrared_active_frequencies_cm-1": null, "permittivity_that_each_adds": null, "other_optical_frequencies_cm-1": null, "highest_polar_longitudinal_frequency_cm-1": null}, "ground_state": {"method": "r²SCAN+U", "program": "dft", "energy_above_hull_meV_per_atom": 96, "magnetic_order": "antiferromagnetic"}, "notes_on_the_results": {"notes": ["No permittivity is given. In r²SCAN+U the gap is under 0.3 eV, so the crystal was relaxed again in PBEsol+U, with a U of 3.5 eV on Fe. These results are for that crystal, and the structure that is given is the one from which it began. The new cell is 0.6% smaller, and its gap on the k-mesh is 0.02 eV. In PBEsol+U the crystal has no gap, so it screens a steady field completely."]}, "run_times": {"this_property": ["PBEsol+U single point, 4 runs (20 atoms, spin-polarised): from 19 s (20 k-points, light settings) to 33 s (36 k-points) on 4 vCPUs (Intel Xeon), summing to 94 s.", "PBEsol+U single point (20 atoms, 320 k-points, spin-polarised): 72 s on 16 vCPUs (Intel Xeon).", "PBEsol+U search for the lowest filling of the orbitals, 2 runs (20 atoms, 12 k-points, spin-polarised, light settings): 15 to 19 s each on 4 vCPUs (Intel Xeon).", "PBEsol+U relaxation, 2 runs (20 atoms, spin-polarised): 37 s (144 k-points, 5 steps) and 40 s (72 k-points, 7 steps) on 16 vCPUs.", "PBEsol+U single point with band energies, 3 runs (20 atoms, 320 k-points, spin-polarised): from 51 s (bands at 60 k-points) to 1.9 min (bands at 443 k-points) on 16 vCPUs (Intel Xeon), summing to 4.4 min.", "Together these used 2.0 vCPU-hours."]}}